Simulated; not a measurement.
{"formula": "CsCeS2", "space_group": "R-3m", "property": "phonon spectrum", "method": {"name": "harmonic phonons by finite displacements in r²SCAN+rVV10", "program": "The DFT code for the forces and phonopy 4.13 for the interpolation, with our own scripts for the force constants and sums", "known_error": "In our tests of r²SCAN on magnetic insulators, mostly with a U, the highest optical frequency at Γ, without any longitudinal shift, was typically 1% from the measured one and at worst 35% (17 crystals), and the entropy, which lacks the spins' part, up to 22% too low (4)."}, "notes": ["The force constants are from frozen waves at 4 distinct wavevectors, on a superlattice that is at least 8 Å across.", "The LO–TO splitting is from Born charges and ε∞ found by perturbation theory with PBEsol+U, on the crystal as relaxed in PBEsol+U, with a U of 4 eV on Ce, so the longitudinal modes and the highest frequency are less sure than the rest.", "The optical frequencies at Γ are without the shift of the longitudinal modes.", "On a superlattice under 10 Å across the displacements may be off by 5% or more, since it has few of the long waves on which they rest.", "The sums over the modes are given whether or not the crystal survives to each temperature, and leave out anharmonicity, thermal expansion and the spins' part.", "An instability between the calculated wavevectors could be missed, as could a weak one to a uniform strain.", "The Debye temperature is that of a Debye spectrum with the same mean frequency, and can lie far from the usual one, which rests on the sound waves.", "The dispersion's lines are in the reciprocal axes of the conventional cell, and run from Γ up to the wave that doubles the primitive cell. A point with * is interpolated, which is least sure for the lowest branches, and can make a real mode imaginary. At ζ = 0 the longitudinal modes have their shift for that direction. On a superlattice under 10 Å across, a low mode with * can be off by half or more, as one was in our test of HfVGe.", "Wavevectors q are in the reciprocal axes of the conventional cell.", "The remaining notes are on the crystal's structure and ground state.", "r²SCAN leaves the 4f electron of trivalent Ce at the Fermi level, which can make an insulator a metal. A partly filled 4f shell has several states in r²SCAN, and a calculation can end in one that is up to 0.1 eV per atom above the lowest.", "Beside the open 4f shell of trivalent Ce, Eu or Yb, the gap in r²SCAN+rVV10 usually opens at the 4f levels, and was 4 to 8 times too narrow in our tests on five oxides.", "r²SCAN+rVV10 can choose the wrong magnetic order, or give one to a crystal that really has none."], "caution": "The crystal's structure or ground state is in some doubt; see the notes after the results.", "structure": {"cell": {"a": 4.258, "c": 24.072}, "sites": [["Cs", "3a", 0, 0, 0], ["Ce", "3b", 0, 0, 0.5], ["S", "6c", 0, 0, 0.2292]], "relaxed_in": "r²SCAN+rVV10", "starting_structure": "a calculated one from the Materials Project"}, "values": {"has_imaginary_modes": false, "highest_frequency_cm-1": 275, "optical_frequencies_at_gamma_cm-1": [58, 58, 103, 171, 171, 191, 191, 220, 250], "highest_longitudinal_frequency_at_gamma_cm-1": 275, "frequencies_at_zone_boundary_cm-1": {"q = (0, 0, 3/2)": [39, 39, 45, 45, 74, 85, 172, 172, 190, 190, 254, 272], "q = (0, 1/2, 1)": [48, 55, 68, 86, 86, 142, 178, 187, 195, 198, 208, 252], "q = (1/2, 0, 1/2)": [49, 67, 69, 83, 85, 140, 179, 186, 193, 202, 214, 248]}, "dispersion_cm-1": {"(ζ, 0, 0)": {"ζ = 0": [0, 0, 0, 58, 59, 103, 171, 191, 191, 220, 250, 275], "ζ = 3/8*": [49, 63, 65, 82, 87, 133, 180, 184, 197, 201, 213, 257], "ζ = 3/4*": [42, 44, 66, 73, 88, 110, 175, 186, 197, 217, 228, 252], "ζ = 9/8*": [39, 43, 54, 59, 69, 93, 171, 190, 190, 203, 248, 263], "ζ = 3/2": [48, 55, 68, 86, 86, 142, 178, 187, 195, 198, 208, 252]}, "(ζ, ζ, 0)": {"ζ = 0": [0, 0, 0, 58, 59, 103, 171, 191, 191, 220, 250, 275], "ζ = 1/6*": [44, 55, 59, 83, 94, 112, 177, 181, 196, 215, 219, 261], "ζ = 1/4*": [53, 62, 66, 82, 106, 130, 182, 184, 193, 209, 216, 239], "ζ = 1/3*": [58, 59, 67, 78, 125, 125, 187, 190, 191, 214, 214, 218], "ζ = 1/2": [48, 55, 68, 86, 86, 142, 178, 187, 195, 198, 208, 252]}, "(0, 0, ζ)": {"ζ = 0": [0, 0, 0, 58, 58, 118, 171, 171, 191, 191, 250, 272], "ζ = 3/8*": [12, 12, 21, 57, 57, 115, 171, 171, 191, 191, 250, 272], "ζ = 3/4*": [23, 23, 42, 54, 54, 108, 171, 171, 191, 191, 252, 272], "ζ = 9/8*": [33, 33, 50, 50, 61, 96, 172, 172, 190, 190, 253, 272], "ζ = 3/2": [39, 39, 45, 45, 74, 85, 172, 172, 190, 190, 254, 272]}}, "density_of_states": {"bin_width_cm-1": 20, "percent_of_modes": [0, 2, 15, 12, 12, 3, 5, 0, 5, 21, 13, 3, 6, 2]}, "mean_frequency_cm-1": 141, "mean_frequency_by_element_cm-1": {"Cs": 61, "Ce": 112, "S": 196}, "debye_temperature_of_the_mean_frequency_K": 271, "widest_gap_cm-1": 29, "branch_groups": [{"branches": 6, "range_cm-1": [0, 142], "kinetic_energy_percent": {"Cs": 50, "Ce": 42}}, {"branches": 6, "range_cm-1": [171, 275], "kinetic_energy_percent": {"S": 91}}], "zero_point_energy_meV_per_atom": 26.3, "vibrational_free_energy_meV_per_atom": {"50 K": 25, "100 K": 20, "200 K": -4, "298 K": -40, "600 K": -191, "1000 K": -452}, "vibrational_entropy_J_per_K_mol_atoms": {"50 K": 6.1, "100 K": 15.6, "200 K": 29.7, "298 K": 39.0, "600 K": 56.0, "1000 K": 68.6}, "isochoric_heat_capacity_J_per_K_mol_atoms": {"50 K": 9.7, "100 K": 17.5, "200 K": 22.5, "298 K": 23.8, "600 K": 24.6, "1000 K": 24.8}, "isochoric_specific_heat_at_298_K_J_per_g_K": 0.282, "mean_on_site_force_constant_N_per_m": {"Cs": 33, "Ce": 126, "S": 76}, "rms_displacement_along_one_axis_at_298_K_Å": {"Cs": 0.134, "Ce": 0.088, "S": 0.1}, "rms_displacement_along_one_axis_at_0_K_Å": {"Cs": 0.047, "Ce": 0.036, "S": 0.055}, "rms_displacement_by_axis_at_298_K_Å": {"Cs": {"c": 0.117, "perpendicular to c": 0.142}, "Ce": {"c": 0.101, "perpendicular to c": 0.081}, "S": {"c": 0.103, "perpendicular to c": 0.098}}}, "ground_state": {"method": "r²SCAN+rVV10", "program": "dft", "energy_above_hull_meV_per_atom": 0, "magnetic_order": "ferromagnetic", "kind_of_order_is_decided_in_this_method": false}, "notes_on_the_results": {"notes": ["The zone's boundary is listed only where a wave doubles the cell. The softest mode there has 75% of its kinetic energy on Ce and 25% on S, and moves the atoms mostly perpendicular to c. Ce moves furthest.", "The forces are those of its calculated ferromagnetic order at 0 K.", "The remaining notes are on the crystal's structure and ground state.", "The magnetic order is undecided, since the lowest states are too close to rank with confidence.", "The gap depends on the order: in r²SCAN+rVV10 and on the same k-points, another state, with opposed spins and no net moment, has a gap that is 0.05 eV wider."]}, "run_times": {"this_property": ["r²SCAN+rVV10 single point (4 atoms, 400 k-points, spin-polarised): 1.9 min on 4 vCPUs (AMD EPYC).", "r²SCAN+rVV10 single point, 18 runs (spin-polarised): from 2.0 min (4 atoms, 400 k-points) to 8.2 min (8 atoms, 200 k-points) on 16 vCPUs, summing to 78 min.", "PBEsol+U single point, 5 runs (4 atoms, spin-polarised): from 4 s (49 k-points, light settings) to 13 s (392 k-points) on 4 vCPUs (AMD EPYC), summing to 33 s.", "PBEsol+U search for the lowest filling of the orbitals, 2 runs (4 atoms, 25 k-points, spin-polarised, light settings): 4 s each on 4 vCPUs (AMD EPYC).", "PBEsol+U relaxation (4 atoms, 81 k-points, spin-polarised, 5 steps): 21 s on 4 vCPUs (AMD EPYC).", "PBEsol+U single point with band energies, 2 runs (4 atoms, 392 k-points, spin-polarised): 14 s (bands at 50 k-points) and 15 s (bands at 8 k-points) on 4 vCPUs (AMD EPYC).", "PBEsol+U DFPT permittivity and Born charges with their ground state (4 atoms, 196 k-points, 256-point k-mesh for the field's response in a reduced basis, 672-point k-mesh for the sum of the electric susceptibility, spin-polarised): 3.4 min on 4 vCPUs (AMD EPYC).", "phonopy, phonon spectrum and thermal properties from given force constants (4 atoms): 3 s on 4 vCPUs (AMD EPYC).", "phonopy, phonon density of states from given force constants (4 atoms): 3 s on 4 vCPUs (AMD EPYC).", "phonopy, phonon dispersion from given force constants (4 atoms): 2 s on 4 vCPUs (AMD EPYC).", "Together these used 21 vCPU-hours."]}}